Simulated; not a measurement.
{"formula": "In4As3P", "space_group": "P-43m", "property": "quasiparticle band gap", "method": {"name": "G₀W₀ from r²SCAN, without phonons or spin–orbit coupling, but for the values that name the coupling", "program": "dft", "known_error": "In our tests on 16 semiconductors with heavy atoms, none an oxide, G₀W₀ from r²SCAN missed the measured band gap by 0.2 eV on average without spin–orbit coupling, and by 0.13 with it."}, "notes": ["For the gap with spin–orbit coupling, each band edge is moved as the coupling moves it in r²SCAN.", "The DFT code gives the quasiparticle levels, and our own scripts extrapolate them in plane waves and k-points and interpolate them onto a denser mesh of k-points."], "values": {"band_gap_eV": 0.59, "gap_type": "direct", "valence_top_at": "Γ", "conduction_bottom_at": "Γ", "least_direct_gap_eV": 0.59, "numerical_error_eV": 0.06, "quasiparticle_weight_at_valence_top": 0.73, "quasiparticle_weight_at_conduction_bottom": 0.76, "gap_between_the_same_states_in_r²SCAN_eV": 0.37, "gap_between_the_same_states_with_bare_exchange_eV": 4.8, "band_gap_with_spin_orbit_eV": 0.5, "least_direct_gap_with_spin_orbit_eV": 0.5}, "structure": {"cell": {"a": 6.032}, "sites": [["In", "4e", 0.246, 0.246, 0.246], ["As", "3c", 0, 0.5, 0.5], ["P", "1a", 0, 0, 0]], "relaxed_in": "r²SCAN+rVV10", "starting_structure": "an ordered model of a disordered alloy, made by putting other elements into a structure from the Materials Project or the Crystallography Open Database and relaxing it with the learned potential PET-OMat"}, "ground_state": {"method": "r²SCAN+rVV10", "program": "dft", "energy_above_hull_meV_per_atom": 3, "band_gap_eV": 0.35, "magnetic_order": "none"}, "notes_on_the_results": {"notes": ["G₀W₀ starts from r²SCAN without rVV10, whose gap on this structure is 0.37 eV.", "On 125 k-points, with the screening and the empty bands cut off at 100 eV, G₀W₀'s gap is an unconverged 0.62 eV. Extrapolating the mesh, from 54 and 125 points, changes that by +0.01 eV. Extrapolating the basis, by runs with harder PAW files and cutoffs of up to 260 eV on a coarser mesh, and by a remainder that is fitted to higher cutoffs in small cells, changes it by −0.05 eV. The numerical error is about ±0.06 eV, mostly from the basis."]}, "run_times": {"this_property": ["G₀W₀@r²SCAN quasiparticle energies with their ground state, 5 runs (8 atoms): from 9 s (4 k-points, 549 bands, 100 eV screening cutoff) to 66 s (4 k-points, 2,156 bands, 260 eV screening cutoff) on 4 vCPUs, summing to 3.0 min.", "G₀W₀@r²SCAN quasiparticle energies with their ground state (8 atoms, 5×5×5 k-mesh, 549 bands, 100 eV screening cutoff): 36 s on 16 vCPUs (AMD EPYC).", "r²SCAN+rVV10 single point with band energies (8 atoms, 5×5×5 k-mesh, bands at 6 k-points): 8 s on 4 vCPUs (AMD EPYC).", "r²SCAN single point, 2 runs (8 atoms): 6 s (54 k-points) and 9 s (256 k-points) on 4 vCPUs (AMD EPYC).", "r²SCAN single point with band energies, 3 runs (8 atoms, 5×5×5 k-mesh): from 6 s (bands at 2 k-points) to 11 s (bands at 36 k-points) on 4 vCPUs (AMD EPYC), summing to 26 s.", "r²SCAN+SOC single point with band energies (8 atoms, 5×5×5 k-mesh, with a search for the band edges over many further k-points): 7 s on 16 vCPUs (AMD EPYC).", "Together these used 27 vCPU-minutes."]}}